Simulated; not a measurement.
{"formula": "LuCuS2", "space_group": "P3m1", "property": "Pockels effect", "method": {"name": "r²SCAN perturbation theory for χ⁽²⁾, the Raman tensors, the Born charges and the vibrations at Γ, in a clamped cell at 0 K and at low optical frequency", "program": "The DFT code, with our own scripts for combining those by Veithen, Gonze and Ghosez's formula", "known_error": "In our tests on ten bulk crystals with gaps over 1.5 eV in r²SCAN, a main entry was typically 16% from the measured one and 0.6 to 1.3 times it, but three or four times off against films of AlN and GaN, and other entries were rougher."}, "notes": ["r is in Voigt's notation, with x along a and z along c. Symmetry gives the entries that aren't listed, and all change sign in the inverted crystal.", "Each largest value is over all polarisations of the light and directions of the field. The field's sense, which isn't given, is the one that makes r positive, and its parts' signs follow that.", "A field E changes the refractive index n by −n³rE/2.", "Copper's filled 3d levels lie too high in r²SCAN, which often makes the gap far too narrow, so the electrons' response may be several times too large.", "The remaining notes are on the crystal's structure and ground state.", "r²SCAN puts Cu's and Ag's filled d levels too high, so such a compound's gap is typically 0.6 to 1.1 eV too narrow, and can close."], "structure": {"cell": {"a": 3.839, "c": 6.069}, "sites": [["Lu", "1a", 0, 0, 0], ["Cu", "1b", "1/3", "2/3", 0.3935], ["S", "1b", "1/3", "2/3", 0.7696], ["S", "1c", "2/3", "1/3", 0.267]], "relaxed_in": "r²SCAN", "starting_structure": "a calculated one from the Materials Project"}, "values": {"largest_r_pm_per_V": 3.21, "largest_n3r_pm_per_V": 66.1, "largest_n3r_over_the_permittivity_along_the_field_pm_per_V": 6.54, "of_the_largest_r": {"light_polarised": "along c", "field": "along c", "electrons_part_pm_per_V": 3.33, "ions_part_pm_per_V": -0.12, "clamped_permittivity_along_the_field": 10.1, "vibrations_that_give_most": [{"frequency_cm-1": 347, "part_pm_per_V": -0.92, "kinetic_energy": "95% on S"}, {"frequency_cm-1": 238, "part_pm_per_V": 0.76, "kinetic_energy": "82% on S and 17% on Lu"}]}, "r_pm_per_V": {"r33": 3.21, "r22": -1.36, "r51": 0.31, "r13": -0.13}, "electrons_parts_pm_per_V": {"r33": 3.33, "r22": -0.16, "r51": -0.65, "r13": -0.63}, "ions_parts_pm_per_V": {"r33": -0.12, "r22": -1.21, "r51": 0.96, "r13": 0.5}, "refractive_indices_for_light_polarised": {"across c": 2.791, "along c": 2.741}}, "ground_state": {"method": "r²SCAN", "program": "dft", "energy_above_hull_meV_per_atom": 0, "magnetic_order": "none"}, "notes_on_the_results": {"notes": ["The electrons' response keeps r²SCAN's own gap, which is about 1.6 eV on its k-mesh, though a mesh can miss the band edges. The cell is clamped, as above its acoustic resonances, so the part that a piezoelectric strain adds is left out.", "The product n³r is largest for about the same light and field as r.", "The ratio of n³r to the clamped permittivity along the field is largest for about the same light and field as r."]}, "run_times": {"this_property": ["r²SCAN DFPT Raman tensors and χ⁽²⁾ with their ground state (4 atoms, 144 k-points, 847-point k-mesh for the density and further k-points of its own for the field's response): 87 s on 16 vCPUs (AMD EPYC).", "r²SCAN DFPT Γ-point phonons, permittivity and Born charges with their ground state (4 atoms, 240 k-points, further k-points of its own for the field's response): 53 s on 4 vCPUs (AMD EPYC).", "Together these used 27 vCPU-minutes."]}}